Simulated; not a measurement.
{"formula": "GdScCCl2", "space_group": "P3m1", "property": "magnetic ground state among collinear orders", "method": {"name": "r²SCAN+rVV10", "program": "dft", "known_error": "On compounds whose moments are Gd's in our tests, it told rightly whether a magnet has a net moment or is an antiferromagnet in 74 of 88, and gave a net moment to 14 of the 68 antiferromagnets. Its competing phases and elements may have used any of our builds. Put on one zero, their energies agreed within 0.13 meV per atom in nine of ten, but about one magnetic run in fifty ended in another state."}, "notes": ["The moments are spins alone, and a site's is that within a sphere whose radius is about 0.4 of its atom's shortest bond."], "caution": "Some of these results are doubtful; see the notes after them.", "values": {"magnetic_order": "ferromagnetic", "kind_of_order_is_decided_in_this_method": false, "net_moment_μB_per_formula_unit": 7.0, "magnetisation_T": 0.81, "site_moments_μB": {"Gd": 6.93, "C": -0.09}, "list_of_orders": [{"order": "parallel spins", "energy_meV_per_magnetic_atom": 0}, {"order": "spins opposed in none of the Gd–Gd pairs at 3.59 Å, none at 6.21 Å and all at 9.06 Å", "energy_meV_per_magnetic_atom": 0.0}, {"order": "spins opposed in 1/3 of the Gd–Gd pairs at 3.59 Å, 2/3 at 6.21 Å and none at 9.06 Å", "energy_meV_per_magnetic_atom": 1.4}, {"order": "spins opposed in 2/3 of the Gd–Gd pairs at 3.59 Å, 1/3 at 6.21 Å and none at 9.06 Å", "energy_meV_per_magnetic_atom": 2.8}]}, "structure": {"cell": {"a": 3.587, "c": 9.064}, "sites": [["Gd", "1a", 0, 0, 0], ["Sc", "1b", "1/3", "2/3", 0.2874], ["C", "1c", "2/3", "1/3", 0.1521], ["Cl", "1a", 0, 0, 0.463], ["Cl", "1b", "1/3", "2/3", 0.7979]], "relaxed_in": "r²SCAN+rVV10", "starting_structure": "a calculated one from the Open Quantum Materials Database"}, "ground_state": {"method": "r²SCAN+rVV10", "program": "dft", "energy_above_hull_meV_per_atom": 46}, "notes_on_the_results": {"notes": ["By their coarse meshes of k-points, the list's energies can be several meV off.", "The magnetic order is undecided, since the lowest states are too close to rank with confidence. One of them has opposed spins and no net moment, and the values are for another.", "This is the lowest state found from six collinear starts. The list's distances and energies, per Gd, are from rougher runs with fewer k-points, on the structure relaxed from parallel spins. With the full k-points, and relaxed only where that promised a gain, the best other state lies within 0.1 meV per Gd of it. The gap depends on the order: in r²SCAN+rVV10 and on the same k-points, another state, with opposed spins and no net moment, has a gap that is 0.05 eV wider. In the rougher runs, an opposed order at +2.8 meV per Gd has a gap in r²SCAN+rVV10 that is 0.24 eV wider than parallel spins'. The list leaves out further states, from +2.9 up.", "At its size, the gap in r²SCAN+rVV10 is typically 20 to 40% too narrow, by our tests, and can be under half the real one."]}}